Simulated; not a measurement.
{"formula": "NaGe3P3", "space_group": "Pmc2_1", "property": "Seebeck coefficient against doping and temperature", "of": {"carriers": "electrons"}, "method": {"name": "Boltzmann equation at a constant relaxation time, on r²SCAN's bands with spin–orbit coupling", "program": "The DFT code and BoltzTraP2 26.3.1", "known_error": "In our only tests with gaps over 1 eV in r²SCAN, on three oxides and TiCoSb, whose gaps reach 2.2 eV, it fell short of all 14 measured coefficients, typically by a third. Our checks add no k-points between the lines that a note describes, so a value can occasionally be off by several times what they show, above all where many bands cross near an edge, as in a supercell."}, "notes": ["Each mass is that of one parabolic band with as many electrons and the same conductivity or Seebeck coefficient.", "The values without an axis are for grains of all orientations side by side.", "While one sign of carrier conducts, the coefficient depends on how the relaxation time changes with energy, and not on its length. The second set of values has scattering in proportion to the density of states, which in doped crystals missed measurements by more, nearly always falling short, and sometimes had the wrong sign.", "Doping only moves the Fermi level in the static crystal's bands, which is crude at 10²¹ per cm³. Phonon drag and polarons are left out, and whether the crystal can be so doped or so heated isn't calculated.", "The remaining notes are on the crystal's structure and ground state.", "The gap in r²SCAN is typically 20 to 30% too narrow, by our tests."], "values": {"net_doping_per_cm3": [1e+18, 1e+19, 1e+20, 1e+21], "seebeck_coefficient_microvolt_per_K": {"300 K": [-376, -188, -57, -67], "600 K": [-478, -285, -137, -110], "900 K": [-577, -384, -224, -141]}, "seebeck_coefficient_with_scattering_by_density_of_states_microvolt_per_K": {"300 K": [-327, -144, -21, -9], "600 K": [-411, -218, -50, 0], "900 K": [-469, -273, -93, -7]}, "seebeck_coefficient_by_axis_microvolt_per_K": {"a": {"300 K": [-375, -187, -56, -90], "600 K": [-487, -296, -168, -142], "900 K": [-627, -435, -284, -173]}, "b": {"300 K": [-375, -188, -57, -44], "600 K": [-472, -278, -121, -73], "900 K": [-550, -355, -186, -94]}, "c": {"300 K": [-377, -190, -59, -29], "600 K": [-474, -280, -120, -56], "900 K": [-547, -352, -180, -84]}}, "conductivity_over_relaxation_time_1e18_per_ohm_m_s": {"300 K": [0.068, 0.66, 5.6, 40], "600 K": [0.061, 0.6, 5.2, 38], "900 K": [0.052, 0.52, 4.7, 36]}, "conductivity_over_relaxation_time_by_axis_1e18_per_ohm_m_s": {"a": {"300 K": [0.065, 0.64, 5.2, 69], "600 K": [0.059, 0.58, 5.3, 69], "900 K": [0.058, 0.58, 5.7, 68]}, "b": {"300 K": [0.056, 0.54, 4.6, 21], "600 K": [0.049, 0.48, 4.1, 20], "900 K": [0.039, 0.39, 3.3, 18]}, "c": {"300 K": [0.082, 0.8, 7.0, 29], "600 K": [0.074, 0.73, 6.2, 26], "900 K": [0.059, 0.58, 5.0, 24]}}, "undoped_seebeck_coefficient_microvolt_per_K": {"900 K": -361}, "undoped_seebeck_coefficient_with_scattering_by_density_of_states_microvolt_per_K": {"900 K": -740}, "undoped_seebeck_coefficient_by_axis_microvolt_per_K": {"a": {"900 K": -505}, "b": {"900 K": -351}, "c": {"900 K": -246}}, "undoped_conductivity_over_relaxation_time_1e18_per_ohm_m_s": {"900 K": 0.0014}, "undoped_conductivity_over_relaxation_time_by_axis_1e18_per_ohm_m_s": {"a": {"900 K": 0.0014}, "b": {"900 K": 0.001}, "c": {"900 K": 0.0017}}, "undoped_carriers_of_each_sign_per_cm3": {"900 K": 1.9e+16}, "fermi_level_above_the_conduction_band_bottom_eV": {"300 K": [-0.05, 0.02, 0.17, 0.42], "600 K": [-0.15, -0.03, 0.15, 0.4], "900 K": [-0.3, -0.11, 0.09, 0.37]}, "conductivity_mass_in_electron_masses": {"300 K": [0.42, 0.42, 0.5, 0.71], "600 K": [0.46, 0.47, 0.54, 0.73], "900 K": [0.54, 0.55, 0.6, 0.77]}, "seebeck_mass_in_electron_masses": {"300 K": [0.4, 0.4, 0.42, 2.3], "600 K": [0.44, 0.45, 0.58, 2.0], "900 K": [0.64, 0.66, 0.85, 1.9]}, "highest_power_factor_over_relaxation_time_1e10_W_per_m_K2_s": {"300 K": 18, "600 K": 47, "900 K": 72}, "doping_at_that_power_factor_per_cm3": {"300 K": 1e+21, "600 K": 1e+21, "900 K": 1e+21}, "seebeck_coefficient_at_that_power_factor_microvolt_per_K": {"300 K": -67, "600 K": -110, "900 K": -141}, "with_a_coefficient_of_at_least_100_microvolt_per_K": {"highest_power_factor_over_relaxation_time_1e10_W_per_m_K2_s": {"300 K": 2.5}, "doping_at_that_power_factor_per_cm3": {"300 K": 2e+19}, "seebeck_coefficient_at_that_power_factor_microvolt_per_K": {"300 K": -139}}, "gap_of_these_bands_eV": 1.39}, "structure": {"cell": {"a": 3.63, "b": 8.412, "c": 10.444}, "sites": [["Na", "2a", 0, 0.1345, 0], ["Ge", "2a", 0, 0.2053, 0.2854], ["Ge", "2a", 0, 0.502, 0.8508], ["Ge", "2b", 0.5, 0.317, 0.5853], ["P", "2a", 0, 0.2725, 0.7209], ["P", "2b", 0.5, 0.129, 0.4226], ["P", "2b", 0.5, 0.434, 0.9875]], "relaxed_in": "r²SCAN", "starting_structure": "a measured one from the Crystallography Open Database"}, "ground_state": {"method": "r²SCAN", "program": "dft", "energy_above_hull_meV_per_atom": 0, "magnetic_order": "none"}, "notes_on_the_results": {"notes": ["The bands have a gap of 1.39 eV, against a gap of 1.39 eV without spin–orbit coupling.", "Within 0.3 eV of their bottom, the conduction bands have minima at the zone-boundary point k = (0.5, 0, 0) (one valley). Here k is in the reciprocal axes of the conventional cell. Valleys with a barrier of under 15 meV between them count as one. Where two bands cross, the interpolation can make the crossing look like a valley.", "The sums count the calculated bands' states within 1.2 eV of the band edges, with BoltzTraP2's limit on the Fermi function's argument (fd._FD_XMAX) set to 60. For the second set, our script finds the mean squared velocity at each energy in bins of 0.005 meV, on up to eight randomly shifted k-meshes.", "BoltzTraP2 interpolated the bands from 542 k-points that symmetry leaves distinct, and misses further points near the edges by about 1 meV. The crystal's lattice planes lie up to 10.4 Å apart, so each k-point near a band edge was put on a line of 12 across the zone, at right angles to those planes. As a check, the sums were repeated with lines of half as many, and with a Fourier series that is smoother from one line to the next, each time with other random shifts. That changes the given tables of Seebeck coefficients and conductivities by 2% or less, with a coefficient's size taken as at least 86 μV/K and at most 500.", "The undoped values hang on the gap, and the coefficient above all on the assumption that electrons and holes have the same relaxation time. At 900 K they hold only for a perfect crystal, since a real one's defects can outnumber so few carriers. At 300 and 600 K so few carriers cross the gap that they aren't given.", "The highest power factor is sought among the dopings of 10¹⁷ to 10²¹ per cm³ that give the coefficient the carriers' own sign, and leave the Fermi level within 0.5 eV of the gap. At 300, 600 and 900 K it is still rising at one of those limits. At 300 K its coefficient is under 100 μV/K in size, so the carriers' own conduction of heat would leave a poor thermoelectric."]}, "run_times": {"this_property": ["r²SCAN+SOC single point with band energies, 3 runs (14 atoms, 32 k-points): from 28 s (bands at 30 k-points) to 32 s (bands at 124 k-points) on 16 vCPUs, summing to 88 s.", "r²SCAN+SOC single point with band energies, 2 runs (14 atoms, 32 k-points, bands at 164 k-points): 99 s to 2.9 min each on 16 vCPUs (Intel Xeon).", "BoltzTraP2, band interpolation and Boltzmann transport, 3 runs (14 atoms, 26 bands): from 30 s to 32 s (both of those: 542 irreducible k-points) on 4 vCPUs (AMD EPYC), summing to 94 s.", "BoltzTraP2, band interpolation and search for valleys (14 atoms, 26 bands, 220 irreducible k-points): 2 s on 4 vCPUs (AMD EPYC).", "Together these used 1.7 vCPU-hours."]}}